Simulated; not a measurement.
{"formula": "CaW2O6", "space_group": "C2/m", "property": "relaxed structure and formation energy", "method": {"name": "r²SCAN+U (U = 3 eV on W)", "program": "dft", "known_error": "On oxides and halides with a U in our tests, it missed measured formation enthalpies by 0.03 eV per atom and volumes by 1% on average. Its competing phases and elements may have used one too. Put on one zero, their energies agreed within 0.13 meV per atom in nine of ten, but about one magnetic run in fifty ended in another state."}, "notes": ["The values with spin–orbit coupling rest on a further run, with no atom moved and the spins started along c. All the others leave it out.", "The hull is built from a list of measured and predicted phases of these elements, in the same method. Most of those were relaxed by a learned potential and then loosely by DFT, which in a few left the potential's cell as it was.", "The energies of the metals with a U, and of O₂, F₂ and Cl₂, each have a shift that is fitted to measured formation enthalpies.", "A label such as O1 counts that element's sites, in the structure's order.", "The formation energy is relative to fcc Ca, W's fitted energy and O₂'s fitted energy.", "The formation energy isn't corrected for spin–orbit coupling.", "The gap in r²SCAN+U may be too narrow, but a U on Mo or W can also open a gap in a crystal that is really a metal.", "The magnetic orders were compared without spin–orbit coupling, which is strong on W, and can change which is lowest.", "r²SCAN+U can choose the wrong magnetic order, or give one to a crystal that really has none.", "A U can give moments to a compound with one d electron that really has none, as it does the metal SrVO₃, and VO₂, whose ions really pair.", "With a U, an order of the d orbitals can distort a crystal far more than it really does."], "caution": "Some of these results are doubtful; see the notes after them.", "structure": {"cell": {"a": 5.1, "b": 9.525, "c": 4.907, "beta": 91.25}, "sites": [["Ca", "2a", 0, 0, 0], ["W", "4h", 0, 0.3407, 0.5], ["O", "4i", 0.3701, 0, 0.7177], ["O", "8j", 0.1894, 0.182, 0.2867]], "relaxed_in": "r²SCAN+U (U = 3 eV on W)", "before_relaxation": {"source": "a calculated one from the Alexandria database", "space_group": "P-31m", "cell": {"a": 5.371, "c": 5.002}, "sites": [["Ca", "1a", 0, 0, 0], ["W", "2d", "1/3", "2/3", 0.5], ["O", "6k", 0.3652, 0, 0.2866]]}}, "values": {"formation_energy_eV_per_atom": -2.455, "energy_above_hull_meV_per_atom": 84, "band_gap_eV": 1.95, "gap_is_direct": false, "least_direct_gap_eV": 2.05, "density_g_per_cm3": 7.02, "volume_Å3_per_atom": 13.24, "magnetic_order": "ferromagnetic", "kind_of_order_is_decided_in_this_method": false, "net_moment_μB_per_formula_unit": 2.0, "band_gap_with_spin_orbit_eV": 1.94, "dimensions_of_bonding": 3, "is_polar": false, "nearest_neighbours_Å": {"W–O": 1.89, "Ca–O": 2.37}, "neighbours": {"Ca": "6 O (2 at 2.37 and 4 at 2.42 Å) [CaO₆ octahedron]", "W": "6 O (2 at 1.89, 2 at 1.98 and 2 at 2.09 Å) [WO₆ octahedron, uneven bonds, angles 79 to 97°]", "O1": "2 W at 1.98 Å (100° apart) and 1 Ca at 2.37 Å", "O2": "2 W at 1.89 and 2.09 Å (101° apart) and 1 Ca at 2.42 Å"}, "shortest_distances_of_other_pairs_Å": {"W–W": 3.03, "Ca–W": 3.81}, "lowest_mixture_of_other_formulas": [{"formula": "CaWO4", "space_group": "I4_1/a", "share_of_atoms": 0.667, "formation_energy_eV_per_atom": -2.815, "structure_is_from": "the Materials Project"}, {"formula": "WO2", "space_group": "P4_2/mnm", "share_of_atoms": 0.333, "formation_energy_eV_per_atom": -1.988, "structure_is_from": "the Materials Project"}], "energy_above_that_mixture_meV_per_atom": 84}, "notes_on_the_results": {"notes": ["One compound that might be among its lowest competing phases, W₈O₂₁ (from the Materials Project, space group Pbam, with 116 atoms in its primitive cell), went uncalculated, so the energy above the hull may be too low.", "DFT reaches this structure both by itself and after a learned potential has taken the relaxation's first steps. No distortion of lower symmetry was looked for, except any that an order of spins or orbitals brings, so the crystal may be unstable against one.", "The crystal's relaxation began in space group P-31m with 9 atoms in the primitive cell, and didn't keep that symmetry.", "Another structure of this formula, one from the Materials Project in space group P1, lies 12 meV per atom above the crystal.", "The magnetic order is undecided, since an order that lay near or below parallel spins in rougher runs has no final run on this structure.", "Occupations of the d shells' natural orbitals, out of 1 for each spin, with U = 3 eV on W: W, majority 0.97, 0.39, 0.34, 0.32 × 2 and minority 0.36, 0.34, 0.27, 0.25, 0.17.", "The electrons with a U may settle in several states, and this is the lowest that a search found in this cell. The orbitals with a U have less symmetry than the starting structure, and the atoms were free to follow.", "The band gap is indirect, from a point near k = (0.45, 0, −0.17) to the zone-boundary point k = (0.5, 0.5, 0). Both edges of the gap belong to the majority spin. The least direct gap within one spin lies at a point near k = (0.47, 0.45, −0.09). Here k is in the reciprocal axes of the conventional cell.", "A U works against bonds between atoms of Mo or W, and favours moments in their place: in our tests with r²SCAN, it removed the pairs of MoO₂'s measured structure, and took the real La₂Mo₂O₇ from 9 to 67 meV per atom above the hull. Here such atoms have moments and lie near enough to bond, so those moments, the structure and any gap may be false, and the crystal may seem more stable than it is."]}, "run_times": {"relaxation_and_ground_state": ["The learned potential PET-MAD, first guess at the structure, which DFT may not use (9 atoms): 8 s on 4 vCPUs (AMD EPYC).", "r²SCAN+U single point, 31 runs: from 6 s (9 atoms, 150 k-points, light settings) to 19 s (9 atoms, 384 k-points, spin-polarised) on 4 vCPUs, summing to 5.3 min.", "r²SCAN+U single point, 19 runs (spin-polarised): from 5 s (18 atoms, 48 k-points, light settings) to 28 s (18 atoms, 180 k-points) on 16 vCPUs, summing to 3.5 min.", "r²SCAN+U search for the lowest filling of the orbitals, 4 runs (spin-polarised, light settings): from 15 s (18 atoms, 12 k-points) to 2.4 min (9 atoms, 3×3×3 k-mesh) on 4 vCPUs, summing to 3.9 min.", "r²SCAN+U relaxation, 9 runs (spin-polarised): from 6 s (9 atoms, 150 k-points, 2 steps) to 30 s (18 atoms, 48 k-points, 9 steps) on 16 vCPUs, summing to 2.6 min.", "r²SCAN+U relaxation (9 atoms, 81 k-points, spin-polarised, 6 steps): 13 s on 4 vCPUs (AMD EPYC).", "r²SCAN+U single point, 4 runs (9 atoms, 80 k-points, spin-polarised): 12 to 27 s each on 4 vCPUs, summing to 85 s.", "r²SCAN+U single point with band energies, 3 runs (9 atoms, 320 k-points, spin-polarised): from 8 s (bands at 15 k-points) to 15 s (bands at 148 k-points) on 16 vCPUs (AMD EPYC), summing to 33 s.", "r²SCAN+U+SOC single point with band energies (9 atoms, 48 k-points, bands at 19 k-points): 20 s on 16 vCPUs (AMD EPYC).", "Together these used 2.6 vCPU-hours."]}}